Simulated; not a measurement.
{"formula": "Ag2MgSiS4", "space_group": "I-42m", "property": "electronic permittivity and Born charges", "method": {"name": "HSE06 perturbation theory, with the ions held, on the structure from r²SCAN", "program": "dft", "known_error": "In our tests of HSE06 on 19 crystals without moments, the electronic permittivity was typically 2% from the measured one, and at worst 35% too low."}, "notes": ["Those differ slightly, which adds to the error of any difference between the runs, and can by itself fail a check.", "The indices and the reflectance, at normal incidence, hold well below the gap and above the vibrations, and the polarisability is by Clausius and Mossotti's relation. A single permittivity is a mean over directions, and the single index and the reflectance follow from the mean electronic permittivity. The principal indices are listed lowest first, and the birefringence is their spread.", "Tensors have x along a and y in the plane of a and b, and a Born tensor is that of the atom at its site's listed position, with a row for each direction of the field.", "The structure's stability wasn't tested in HSE06.", "The remaining notes are on the crystal's structure and ground state.", "r²SCAN puts Cu's and Ag's filled d levels too high, so such a compound's gap is typically 0.6 to 1.1 eV too narrow, and can close."], "caution": "Some of these results are doubtful; see the notes after them.", "structure": {"cell": {"a": 5.467, "c": 11.603}, "sites": [["Ag", "4d", 0, 0.5, 0.25], ["Mg", "2a", 0, 0, 0], ["Si", "2b", 0, 0, 0.5], ["S", "8i", 0.2238, 0.2238, 0.3916]], "relaxed_in": "r²SCAN", "starting_structure": "a calculated one, made by putting other elements into a structure from the Materials Project or the Crystallography Open Database and relaxing it with the learned potential PET-OMat"}, "values": {"electronic_permittivity": 4.98, "refractive_index": 2.23, "principal_refractive_indices": [2.19, 2.19, 2.312], "birefringence": 0.122, "reflectance_below_the_gap": 0.145, "electronic_polarisability_Å3_per_formula_unit": 23.6, "electronic_permittivity_tensor": [[4.8, 0, 0], [0, 4.8, 0], [0, 0, 5.34]], "born_charges_e": [{"site": "Ag", "mean": 1.04, "tensor": [[0.97, 0.03, 0], [-0.03, 0.97, 0], [0, 0, 1.18]]}, {"site": "Mg", "mean": 2.13, "tensor": [[2.4, 0, 0], [0, 2.4, 0], [0, 0, 1.57]]}, {"site": "Si", "mean": 2.91, "tensor": [[2.77, 0, 0], [0, 2.77, 0], [0, 0, 3.17]]}, {"site": "S", "mean": -1.78, "tensor": [[-1.78, -0.53, 0.34], [-0.53, -1.78, 0.34], [0.42, 0.42, -1.77]]}]}, "ground_state": {"method": "r²SCAN", "program": "dft", "energy_above_hull_meV_per_atom": 29, "magnetic_order": "none"}, "notes_on_the_results": {"notes": ["The field's k-mesh was a little too coarse. So HSE06's response is corrected by two thirds of the change that r²SCAN shows from that mesh to a converged one, since HSE06's electronic permittivity changed by about that share in our tests. Uncorrected, the mean electronic permittivity is 4.85."]}, "run_times": {"this_property": ["HSE06 single point (8 atoms, 32 k-points): 13 s on 16 vCPUs (AMD EPYC).", "HSE06 DFPT permittivity and Born charges with their ground state (8 atoms, 32 k-points): 5.6 min on 16 vCPUs (AMD EPYC).", "r²SCAN DFPT permittivity and Born charges with their ground state (8 atoms, 32 k-points): 55 s on 4 vCPUs (AMD EPYC).", "r²SCAN DFPT permittivity and Born charges with their ground state (8 atoms, 75 k-points, further k-points of its own for the field's response): 29 s on 4 vCPUs (AMD EPYC).", "Together these used 99 vCPU-minutes."]}}